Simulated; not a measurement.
{"formula": "KSi2BO6", "space_group": "P2_12_12_1", "property": "dielectric response", "method": {"name": "r²SCAN perturbation theory, at 0 K", "program": "dft", "known_error": "In our tests against measurements, in r²SCAN, electronic permittivities of main-group and closed-shell compounds were typically 4% too high (65 crystals), and static ones under 20 were 4% off (85, mostly measured at room temperature)."}, "notes": ["The indices and the reflectance, at normal incidence, hold well below the gap and above the vibrations, and the polarisability is by Clausius and Mossotti's relation. A single permittivity is a mean over directions, and the single index and the reflectance follow from the mean electronic permittivity. The principal indices are listed lowest first, and the birefringence is their spread.", "Tensors have x along a and y in the plane of a and b, and a Born tensor is that of the atom at its site's listed position, with a row for each direction of the field. An element's sites are numbered in the structure's order.", "The listed frequencies are harmonic, at Γ and transverse, with each degenerate set given once. Stability away from Γ wasn't calculated.", "The static permittivity is for a cell that keeps its shape, so it leaves out any part from a piezoelectric strain.", "The remaining notes are on the crystal's structure and ground state.", "The gap in r²SCAN is typically 20 to 30% too narrow, by our tests."], "values": {"static_permittivity": 5.65, "electronic_permittivity": 2.45, "ionic_permittivity": 3.2, "refractive_index": 1.57, "principal_refractive_indices": [1.565, 1.566, 1.566], "birefringence": 0.001, "reflectance_below_the_gap": 0.049, "electronic_polarisability_Å3_per_formula_unit": 9.53, "static_permittivity_tensor": [[5.45, 0, 0], [0, 5.61, 0], [0, 0, 5.88]], "electronic_permittivity_tensor": [[2.45, 0, 0], [0, 2.45, 0], [0, 0, 2.45]], "born_charges_e": [{"site": "K", "mean": 1.2, "tensor": [[1.15, 0.03, 0.01], [0.01, 1.27, 0.09], [0.01, 0.11, 1.19]]}, {"site": "Si1", "mean": 3.18, "tensor": [[3.28, 0.22, 0.14], [-0.18, 3.36, -0.17], [-0.08, -0.08, 2.9]]}, {"site": "Si2", "mean": 3.3, "tensor": [[3.25, -0.26, -0.17], [0.28, 3.28, -0.11], [0.19, -0.01, 3.37]]}, {"site": "B", "mean": 2.58, "tensor": [[2.62, 0.18, 0.22], [-0.16, 2.32, 0.09], [-0.19, -0.07, 2.81]]}, {"site": "O1", "mean": -1.7, "tensor": [[-2.32, -0.49, -0.37], [-0.49, -1.4, -0.21], [-0.36, -0.18, -1.37]]}, {"site": "O2", "mean": -1.72, "tensor": [[-2.09, 0.42, 0.71], [0.43, -1.43, -0.24], [0.69, -0.23, -1.62]]}, {"site": "O3", "mean": -1.69, "tensor": [[-2.19, -0.51, -0.45], [-0.5, -1.59, -0.2], [-0.43, -0.18, -1.3]]}, {"site": "O4", "mean": -1.71, "tensor": [[-1.19, 0.01, 0.01], [0, -1.19, -0.37], [0.01, -0.41, -2.75]]}, {"site": "O5", "mean": -1.74, "tensor": [[-1.23, -0.1, -0.05], [-0.13, -2.87, 0.05], [-0.02, 0.11, -1.12]]}, {"site": "O6", "mean": -1.71, "tensor": [[-1.27, 0.01, -0.02], [0.09, -1.75, 0.6], [0.07, 0.59, -2.11]]}], "infrared_active_frequencies_cm-1": [81, 89, 91, 96, 100, 106, 111, 117, 124, 134, 139, 142, 149, 153, 155, 170, 172, 201, 204, 219, 260, 271, 277, 289, 290, 298, 308, 337, 349, 354, 367, 371, 384, 387, 394, 404, 435, 445, 448, 457, 457, 460, 480, 485, 498, 502, 527, 538, 546, 559, 563, 595, 621, 636, 639, 720, 725, 747, 799, 804, 851, 861, 891, 892, 901, 914, 927, 931, 943, 974, 975, 975, 985, 991, 991, 1007, 1014, 1018, 1077, 1092, 1096, 1121, 1122, 1151, 1155, 1162, 1174], "permittivity_that_each_adds": [0.0, 0.1, 0.07, 0.0, 0.18, 0.26, 0.01, 0.1, 0.11, 0.11, 0.01, 0.11, 0.28, 0.0, 0.06, 0.01, 0.03, 0.02, 0.0, 0.0, 0.0, 0.01, 0.05, 0.0, 0.02, 0.0, 0.01, 0.0, 0.0, 0.0, 0.0, 0.01, 0.04, 0.0, 0.0, 0.0, 0.01, 0.0, 0.17, 0.01, 0.02, 0.05, 0.01, 0.0, 0.02, 0.02, 0.09, 0.11, 0.01, 0.01, 0.02, 0.04, 0.02, 0.04, 0.0, 0.0, 0.0, 0.02, 0.03, 0.01, 0.03, 0.0, 0.03, 0.0, 0.04, 0.03, 0.01, 0.0, 0.0, 0.0, 0.07, 0.05, 0.14, 0.08, 0.03, 0.16, 0.11, 0.08, 0.0, 0.0, 0.0, 0.0, 0.0, 0.0, 0.0, 0.0, 0.0], "other_optical_frequencies_cm-1": [84, 92, 98, 107, 125, 162, 190, 225, 254, 295, 336, 351, 393, 424, 447, 467, 524, 543, 597, 622, 740, 885, 914, 926, 965, 985, 998, 1018, 1105, 1149], "highest_polar_longitudinal_frequency_cm-1": 1175}, "measured": ["Measured: refractive index 1.564 (at 589 nm, greatest principal value, immersion).", "Measured: refractive index 1.561 (at 589 nm, least principal value, immersion)."], "structure": {"cell": {"a": 4.705, "b": 9.96, "c": 10.445}, "sites": [["K", "4a", 0.2004, 0.0332, 0.3112], ["Si", "4a", 0.2134, 0.3915, 0.4349], ["Si", "4a", 0.2339, 0.3016, 0.9244], ["B", "4a", 0.2101, 0.2315, 0.6572], ["O", "4a", 0.0136, 0.3043, 0.3408], ["O", "4a", 0.0245, 0.8046, 0.472], ["O", "4a", 0.0454, 0.12, 0.6035], ["O", "4a", 0.1117, 0.255, 0.7891], ["O", "4a", 0.1234, 0.5502, 0.4197], ["O", "4a", 0.1663, 0.357, 0.5851]], "relaxed_in": "r²SCAN", "starting_structure": "a measured one from the Crystallography Open Database"}, "ground_state": {"method": "r²SCAN", "program": "dft", "energy_above_hull_meV_per_atom": 0, "magnetic_order": "none"}, "notes_on_the_results": {"notes": ["Of the 3.20 that the ions add to the mean permittivity, 0.28 comes from the vibration at 149 cm⁻¹ (kinetic energy 61% K and 32% O) and 0.26 from that at 106 cm⁻¹ (64% K and 27% O). The lowest vibration that adds 0.1 or more is at 100 cm⁻¹ (66% K and 25% O), and adds 0.18. The polar vibrations' mean frequency, weighted by what each adds and taken over inverse squares, is 176 cm⁻¹. That leaves out those under 91 cm⁻¹, which together add only 0.10.", "The lowest optical vibration's kinetic energy is 68% O, 16% K and 14% Si, and the highest one's 70% O and 29% Si."]}, "run_times": {"this_property": ["r²SCAN DFPT Γ-point phonons, permittivity and Born charges with their ground state (40 atoms, 24 k-points, further k-points of its own for the field's response): 3.1 min on 16 vCPUs (Intel Xeon)."]}}